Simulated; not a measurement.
{"formula": "MoP", "space_group": "P-6m2", "property": "dilute substitutional solute", "of": {"solute": "As"}, "method": {"name": "r²SCAN supercell, relaxed in a fixed cell and corrected for its strain", "program": "dft", "known_error": "In pure non-magnetic metals, plain r²SCAN missed 22 measured heats of solution by 0.13 eV on average and up to 0.5, 32 changes of volume by 0.6 Å³ and up to 3.8, with transition metals' the worst, and 18 bindings with a vacancy by 0.07 eV and up to 0.2, and all three heats at saturation were 0.3 to 0.7 eV too high; no compound was checked."}, "notes": ["One atom of As took the place of one of P or Mo in a supercell of 54 atoms that repeats every 9.5 Å, and the atoms were relaxed in the fixed cell. Each of two unlike sites was calculated.", "No site between the atoms was calculated. Each relaxation kept its starting symmetry, so a lower form with less would have been missed. Zero-point motion and the entropy of vibrations are left out."], "structure": {"cell": {"a": 3.235, "c": 3.182}, "sites": [["Mo", "1a", 0, 0, 0], ["P", "1d", "1/3", "2/3", 0.5]], "relaxed_in": "r²SCAN", "starting_structure": "a measured one from the Crystallography Open Database"}, "values": {"replaces": "P", "heat_of_solution_from_its_element_eV": -0.42, "chemical_potential_of_the_replaced_atom_for_that_heat_from_its_element_eV": -1.42, "heat_of_solution_at_saturation_eV": 0.2, "change_of_volume_Å3_per_solute_atom": 3.5, "strongest_binding_with_a_neighbouring_vacancy_that_is_not_rare_at_that_chemical_potential_eV": 0.01, "that_vacancy_is_of": "P"}, "ground_state": {"method": "r²SCAN", "program": "dft", "energy_above_hull_meV_per_atom": 0, "magnetic_order": "none"}, "notes_on_the_results": {"notes": ["Its heat of solution on P is −0.42 eV, counted from black As (space group Cmce, not its usual form), so dissolving it gives off heat. That is for the growth of the host that favours the solute most, with a chemical potential, counted from the element at 0 K, of −1.42 eV for P, in equilibrium with elemental Mo. It would be 3.61 eV on Mo, in the growth that favours each. So those differences aren't site preferences. In a growth in which the host is poorest in P, the As prefers the site of P to that of Mo by 5.20 eV. In a growth in which the host is poorest in Mo, the As prefers the site of P to that of Mo by 2.87 eV. At saturation the heat on P is 0.20 eV, with chemical potentials, counted from the elements at 0 K, of −0.26 eV for As and −1.06 eV for P, in equilibrium with solid Mo₅As₄ from the Materials Project and solid Mo₂As₃ from the Materials Project. The higher that is, the less dissolves.", "Relaxing moves the nearest atoms: 6 Mo by 0.05 Å outwards on average. By the cell's stress and the host's bulk modulus, each atom of As would swell the crystal by 3.5 Å³, or 24% of a mean atom's volume. No moment was put on the solute.", "Its binding energy with a vacancy of P at 3.23 Å is 0.01 eV, which is too little to tell from none. There the As, which is on P, moves 0.06 Å towards the empty site. With other neighbours it is 0.35 eV for Mo at 2.45 Å and −0.14 eV for P at 3.18 Å. Each is counted from the solute and the vacancy in cells of their own, with every cell corrected for its strain. A lone vacancy takes 1.75 eV on P and 2.44 eV on Mo, in the growth for which the heat of solution is given. A kind that takes over 0.3 eV more than the cheapest is rare, and its binding doesn't count."]}, "run_times": {"this_property": ["Choice of a supercell: 3 s on 16 vCPUs (AMD EPYC).", "r²SCAN single point, 3 runs (2 atoms, 18×18×18 k-mesh): 6 to 9 s each on 4 vCPUs (AMD EPYC), summing to 21 s.", "r²SCAN single point, 14 runs: from 40 s (54 atoms, 3×3×3 k-mesh, spin-polarised) to 3.2 min (53 atoms, 6×6×6 k-mesh) on 16 vCPUs (AMD EPYC), summing to 18 min.", "r²SCAN relaxation in a fixed cell, 14 runs (3×3×3 k-mesh): from 23 s (54 atoms, 4 steps) to 54 s (53 atoms, 5 steps) on 16 vCPUs (AMD EPYC), summing to 8.0 min.", "Together these used 6.9 vCPU-hours.", "Its runs, timed or not, include those on the perfect crystal, but not any shared ones behind its elements' energies and its competing phases."]}}